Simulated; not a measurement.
{"formula": "ReTe2Cl12", "space_group": "P-1", "property": "refractive index and optical absorption", "method": {"name": "r²SCAN+rVV10 by independent particles, moved to HSE06's gap, without excitons, local fields, phonons or spin–orbit coupling", "program": "dft", "known_error": "We have no test on magnets, and in our tests on 54 other crystals with direct gaps over 1.2 eV, it missed the refractive index measured below the gap by 3% on average."}, "notes": ["In a magnet one shift for all transitions is crude, and those within an ion's own shell, which colour many such crystals, are missing. If p, d or f levels of Re and Te form a band edge, spin–orbit coupling mixes them, which can brighten a weak or forbidden transition, though not one that parity forbids, and can shrink the spread between polarisations.", "Spin–orbit coupling, which is left out, may change the gap and this spectrum.", "The onsets share the error of HSE06's gap. In our one test on a magnet of a 4d or 5d metal HSE06's gap was about 2 eV wider than the measured one, and in 44 magnetic insulators of 3d metals it missed by 0.7 eV on average.", "The remaining notes are on the crystal's structure and ground state.", "Without a U, the gap in r²SCAN+rVV10 of a compound with moments on an open d shell can be several times too narrow.", "With spin–orbit coupling a gap in r²SCAN+rVV10 is usually too narrow, so it needn't be nearer the real one than the gap without.", "The magnetic orders were compared without spin–orbit coupling, which is strong on Re, and can change which is lowest.", "r²SCAN+rVV10 can choose the wrong magnetic order, or give one to a crystal that really has none."], "caution": "The crystal's structure or ground state is in some doubt; see the notes after the results.", "structure": {"cell": {"a": 6.472, "b": 6.933, "c": 10.589, "alpha": 71.52, "beta": 88.54, "gamma": 64.7}, "sites": [["Re", "1a", 0, 0, 0], ["Te", "2i", 0.2578, 0.5034, 0.75], ["Cl", "2i", -0.0026, 0.2408, 0.7845], ["Cl", "2i", 0.0283, 0.2646, 0.4342], ["Cl", "2i", 0.0789, 0.2218, 0.1018], ["Cl", "2i", 0.3989, 0.7818, 0.0104], ["Cl", "2i", 0.4383, 0.7429, 0.6941], ["Cl", "2i", 0.4897, 0.2633, 0.6387]], "relaxed_in": "r²SCAN+rVV10", "starting_structure": "a calculated one from the Materials Project"}, "values": {"refractive_index_at_long_wavelengths": 2.11, "electronic_permittivity": 4.45, "refractive_index_at_589_nm": 2.23, "refractive_index_at_589_nm_by_polarisation": {"at 24° from c": 2.14, "at 19° from a": 2.26, "at 36° from b": 2.28}, "birefringence_at_long_wavelengths": 0.104, "birefringence_at_589_nm": 0.148, "abbe_number": null, "onset_of_direct_absorption_at_1_per_μm_eV": 2.64, "onset_above_band_gap_eV": 0.1, "onset_of_direct_absorption_at_10_per_μm_eV": 3.65, "direct_absorption_at_589_nm_per_μm": 0, "efficiency_of_an_ideal_solar_cell_0.5_μm_thick_by_direct_absorption_percent": 8.0}, "ground_state": {"method": "r²SCAN+rVV10", "program": "dft", "energy_above_hull_meV_per_atom": 0, "magnetic_order": "antiferromagnetic"}, "notes_on_the_results": {"notes": ["Every transition is moved up by 0.97 eV, which makes the least direct gap 2.62 eV, as in HSE06. The band gap in HSE06 is 2.54 eV, and without phonons nothing is absorbed between the two.", "The transition across r²SCAN+rVV10's least direct gap is weak: its Kane energy 2|p|²/m is 0.04 eV, as a mean over polarisations. The first transition at that point whose mean Kane energy is 1 eV or more lies 2.34 eV higher.", "Some polarisation reaches 1 per μm at 2.62 eV, and at 2.87 eV all of them do, a spread of 0.25 eV. The first polarisation lies at 36° from b and the last nearly perpendicular to the ab plane, 88° apart.", "Up to 10 eV, the mean ε₂, smoothed by 0.1 eV, has peaks of 0.63 at 2.9 eV, 5.4 at 5.2 eV, 2.8 at 8.3 eV and 2.4 at 9.5 eV.", "The mean index rises by 0.1329 from 656 to 486 nm, for an Abbe number of 9.2, which doesn't count, since the crystal absorbs at or near those wavelengths.", "Sunlight (AM1.5G) offers 5.7 mA/cm² above the band gap of 2.54 eV, of which a film 500 nm thick on a mirror, with no reflection at its front, absorbs 3.9 by direct transitions. With only the radiative loss of a perfect absorber with that gap, a film's efficiency would be 8.0%.", "The remaining notes are on the crystal's structure and ground state.", "The ground state's band edges weren't searched for again with spin–orbit coupling, so its gap with that may be too wide."]}, "run_times": {"this_property": ["HSE06 single point with band energies (30 atoms, 12 k-points, bands at 8 k-points, spin-polarised): 70 s on 32 vCPUs (AMD EPYC).", "r²SCAN+rVV10 single point with independent-particle optics (30 atoms, 54 k-points, 285 bands, k·p interpolation between the k-points, spin-polarised): 3.2 min on 16 vCPUs (AMD EPYC).", "r²SCAN+rVV10 single point with independent-particle optics (30 atoms, 54 k-points, 1 k-point for the optics, 64 empty bands, spin-polarised): 97 s on 16 vCPUs (AMD EPYC).", "Together these used 1.9 vCPU-hours."]}}